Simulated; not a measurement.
{"formula": "La2RuAu", "space_group": "P4/mmm", "property": "plasma frequency and Fermi velocity", "method": {"name": "r²SCAN", "program": "The DFT code and BoltzTraP2 26.3.1", "known_error": "In our tests on 28 metals, its plasma frequencies missed the measured ones by 13% in the median and were mostly too high, most of all in the magnets Fe and FeSn, at 1.7 and 2.6 times the measured."}, "notes": ["BoltzTraP2 interpolated the bands from 476 irreducible k-points. The sums over the Fermi surface are at 300 K, without spin–orbit coupling. The plasma frequency is Drude's, unscreened. All electrons are taken to have one mean free path λ, which isn't calculated. Correlations that make electrons heavier are left out."], "caution": "The crystal's structure or ground state is in some doubt; see the notes after the results.", "structure": {"cell": {"a": 3.565, "c": 7.723}, "sites": [["La", "2g", 0, 0, 0.2291], ["Ru", "1c", 0.5, 0.5, 0], ["Au", "1d", 0.5, 0.5, 0.5]], "relaxed_in": "r²SCAN", "starting_structure": "a calculated one from the Alexandria database"}, "values": {"plasma_frequency_eV": 4.43, "rms_fermi_velocity_1e5_m_per_s": 4.89, "resistivity_times_mean_free_path_1e-16_ohm_m2": 13.4, "lowest_plasma_frequency_eV": 4.27, "highest_plasma_frequency_eV": 4.5, "resistivity_times_mean_free_path_along_best_axis_1e-16_ohm_m2": 12.5, "resistivity_times_mean_free_path_along_worst_axis_1e-16_ohm_m2": 15.7}, "ground_state": {"method": "r²SCAN", "program": "dft", "energy_above_hull_meV_per_atom": 64, "magnetic_order": "none"}, "notes_on_the_results": {"notes": ["The plasma frequency is 4.50 eV in the ab plane and 4.27 along c, with a root mean square of 4.43. On their own k-mesh, these sums have 0.77 states per eV and atom at the Fermi level.", "The resistivity times λ is 12.5 × 10⁻¹⁶ Ω m² in the ab plane and 15.7 along c, with a harmonic mean of 13.4.", "The remaining notes are on the crystal's structure and ground state.", "Another structure of this formula, one from OQMD in space group Amm2, lies 60 meV per atom below the crystal."]}, "run_times": {"this_property": ["r²SCAN single point with band energies, 5 runs (4 atoms, 432 k-points): from 18 s (bands at 84 k-points) to 23 s (bands at 195 k-points) on 4 vCPUs (Intel Xeon), summing to 1.8 min.", "BoltzTraP2, band interpolation and Boltzmann transport, 3 runs (4 atoms, 6 bands): from 6 s (84 irreducible k-points) to 8 s (476 irreducible k-points) on 4 vCPUs (AMD EPYC), summing to 20 s.", "Together these used 8.3 vCPU-minutes."]}}